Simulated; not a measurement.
{"formula": "BaTeS3", "space_group": "Pnma", "property": "lattice thermal conductivity", "of": {"temperature_K": 600}, "method": {"name": "the phonons' Boltzmann equation with three-phonon, four-phonon and isotope scattering, and wave-like tunnelling between branches, on forces from r²SCAN+rVV10", "program": "The DFT code, phono3py 4.13 and FourPhonon 1.3, with our own scripts for the force constants", "known_error": "In our tests near 300 K, some in PBEsol, crystals that were too anharmonic for this method or had imaginary modes came out at 0.3 to 4 times the measured value."}, "notes": ["The crystal is taken as perfectly ordered, and any mixing of its elements on one kind of site, as in a solid solution, would usually lower the conductivity, and greatly if their masses differ widely.", "An element's sites are numbered in the order in which the structure lists them.", "Wavevectors q are in the reciprocal axes of the conventional cell.", "The values leave out spin–orbit coupling.", "The remaining notes are on the crystal's structure and ground state.", "The gap in r²SCAN+rVV10 is typically 20 to 30% too narrow, by our tests."], "caution": "Some of these results are doubtful; see the notes after them.", "values": {"conductivity_W_per_m_K": null}, "structure": {"cell": {"a": 7.435, "b": 6.912, "c": 10.981}, "sites": [["Ba", "4c", 0.245, 0.25, 0.0869], ["Te", "4c", 0.4767, 0.25, 0.7552], ["S", "4c", 0.1309, 0.25, 0.5556], ["S", "8d", 0.1232, 0.514, 0.8416]], "relaxed_in": "r²SCAN+rVV10", "starting_structure": "a calculated one from the Materials Project"}, "ground_state": {"method": "r²SCAN+rVV10", "program": "dft", "energy_above_hull_meV_per_atom": 0, "magnetic_order": "none"}, "notes_on_the_results": {"notes": ["The conductivity isn't settled, since at 600 K the calculated widths of its phonons are on average 14.0% of their frequencies, and we trust this perturbation theory only up to 8%. Without four-phonon scattering, whose calculated rates are unsure once they are so high, the mean width would be 8.8%. The fitted force constants give no imaginary phonon.", "The solution itself came to 0.45 W/(m K), as a mean over directions. That and the figures below may be far off, and count as no values. In our tests, crystals that were too anharmonic mostly came out at 0.4 to 0.9 times their measured conductivities, but CuI at 4 times. The force constants were fitted to the forces in 70 randomly displaced supercells, with Born charges found by perturbation theory with r²SCAN.", "By direction, the solution came to 0.46 W/(m K) along a, 0.44 along b and 0.44 along c.", "The heat capacity is 1.44 MJ/(m³ K). In displacements as large as classical thermal motion's, the cubic forces are 27% of the harmonic ones. The strongest bonds set that figure, which says little of a loosely held atom. Over all the modes, most of which carry little heat, the phonons' widths are on average 14.0% of their frequencies, and would be 8.8% without four-phonon scattering. Four-phonon collisions make 26% of the scattering of those that carry the heat.", "Half of the heat is carried by phonons below 33 cm⁻¹, and nine tenths below 206, in a spectrum that reaches 370 and whose widest gap runs from 243 to 319. Half is carried by free paths of over 3.6 nm, in modes that hold 0.88% of the heat capacity. Half is carried by phonons that are faster than 1.8 km/s, and half by those that live longer than 1.9 ps. These medians follow whichever modes still carry the heat, so more scattering can raise them.", "By frequency, in steps of 50 cm⁻¹ from zero, the shares of the heat are 64, 15, 6, 4, 4, 0 and 5%, with 2% above 350. By branch, counted from the lowest at each wavevector, the first 6 carry 18, 21, 23, 2, 1 and 0%, and the other 54 together 36%.", "These are the 8 modes with the largest shares of the heat on this mesh of 315 wavevectors, each with its number of equivalent wavevectors, its frequency, speed and lifetime, and their joint share: branch 3 at q = (1/7, 0, 0), ×2, 20 cm⁻¹, 3.1 km/s, 17 ps, 6.4%; branch 3 at q = (0, 0, 1/5), ×2, 21 cm⁻¹, 3.4 km/s, 13 ps, 5.5%; branch 2 at q = (0, 0, 1/5), ×2, 15 cm⁻¹, 2.4 km/s, 12 ps, 2.4%; branch 3 at q = (1/7, 0, 1/5), ×4, 33 cm⁻¹, 3.3 km/s, 3.7 ps, 2.4%; branch 2 at q = (1/7, 0, 0), ×2, 15 cm⁻¹, 2.3 km/s, 11 ps, 2.2%; branch 3 at q = (0, 1/9, 1/5), ×4, 28 cm⁻¹, 3.3 km/s, 3.2 ps, 2.0%; branch 1 at q = (1/7, 0, 1/5), ×4, 14 cm⁻¹, 1.6 km/s, 13 ps, 1.9%; branch 2 at q = (1/7, 1/9, 0), ×4, 18 cm⁻¹, 2.1 km/s, 6.7 ps, 1.8%. The modes nearest Γ also stand for the longer waves that the mesh misses, so their shares, and those of the lowest frequencies, depend on the mesh. The four-phonon rates are sampled at random, so the lifetime and share of a mode that is scattered mostly that way can be far off.", "It would be 25% higher without four-phonon scattering, the same with one isotope of each element, and the same by relaxation times, which treat every collision as resisting the flow. Tunnelling between modes gives 44% of it, or 0.19 W/(m K), which is left out of the shares of the heat above. Our own correction for the longest sound waves, which phono3py's mesh samples poorly, gives 9% of the conductivity. In grains of 100 nm, whose walls scatter every phonon, it is 0.42 W/(m K), or 93% as much. Of the heat in those grains, tunnelling aside, half is carried below 36 cm⁻¹ and nine tenths below 213, and the lowest three branches carry 57%. With the bulk crystal's tunnelling, the conductivity within such a grain is 0.42 W/(m K) along a, 0.43 along b and 0.41 along c. Tunnelling isn't calculated again for the mean values without four-phonon scattering, with one isotope of each element and in grains, but is held at 0.19 W/(m K).", "By the fitted force constants, the lowest optical mode at Γ is 45 cm⁻¹, moving the atoms mostly along b, with 46% of its kinetic energy on Ba, 39% on Te and 15% on S (12% on S2); and the lowest mode of the waves that double the cell, at q = (0, 0, 1/2), is 27 cm⁻¹, moving the atoms mostly along b, with 42% of its kinetic energy on Ba, 33% on Te and 25% on S (17% on S2). Under 40 cm⁻¹ the fit can be off by tens of cm⁻¹, and can hide a weak instability.", "At 600 K its phonons are strongly damped. Heat then also shifts their frequencies, which is left out, and can change the value by a third or more.", "A separate calculation of its harmonic spectrum, by frozen waves, found no imaginary mode at its own wavevectors."]}, "run_times": {"this_property": ["Drawing of randomly displaced supercells: 1 s on 4 vCPUs (AMD EPYC).", "r²SCAN+rVV10 single point, 74 runs: from 14 s (60 atoms, 6 k-points) to 62 s (100 atoms, 9 k-points) on 16 vCPUs (AMD EPYC), summing to 31 min.", "r²SCAN DFPT permittivity and Born charges with their ground state (20 atoms, 36 k-points, 75-point k-mesh for the density and further k-points of its own for the field's response): 75 s on 16 vCPUs (AMD EPYC).", "phono3py and FourPhonon, phonon Boltzmann transport with three-phonon scattering and randomly sampled four-phonon processes, after a fit of force constants to given forces (20 atoms, 315 three-phonon q-points): 5.8 min on 16 vCPUs (AMD EPYC).", "Together these used 10 vCPU-hours."]}}